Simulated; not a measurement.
{"formula": "Ca2Ir2Ga", "space_group": "C2/c", "property": "relaxed structure and formation energy", "method": {"name": "r²SCAN", "program": "our DFT code", "known_error": "On alloys and other crystals with few anions or none in our tests, it missed measured formation enthalpies by 0.05 eV per atom and volumes by 1.5% on average. Its competing phases and elements may have used any of our builds. Put on one zero, their energies agreed within 0.13 meV per atom in nine of ten, but about one magnetic run in fifty ended in another state."}, "notes": ["A learned potential took the relaxation's first steps, and DFT finished it. No distortion of lower symmetry was looked for, except any that an order of spins or orbitals brings, so the crystal may be unstable against one.", "The values with spin–orbit coupling rest on a further run, with no atom moved. All the others leave it out. In our tests on six compounds, our DFT code and VASP differed by 0.01 eV per atom on average in the coupling's effect on the formation energy.", "The hull is built from a list of measured and predicted phases of these elements, in the same method. Most of those were relaxed by a learned potential and then loosely by DFT, which in a few left the potential's cell as it was.", "In our tests the cohesive energies of 22 transition metals missed by 0.4 eV per atom on average, and a compound carries its elements' errors in proportion.", "The states at the Fermi level are averaged over about 0.1 eV.", "The formation energy is relative to fcc Ca, fcc Ir and α-Ga."], "values": {"formation_energy_eV_per_atom": -0.635, "energy_above_hull_meV_per_atom": 0, "cohesive_energy_eV_per_atom": 4.89, "band_gap_eV": 0.0, "states_at_fermi_level_per_eV_per_atom": 0.52, "unenhanced_sommerfeld_coefficient_mJ_per_K2_per_mol_of_atoms": 1.23, "density_g_per_cm3": 8.53, "volume_Å3_per_atom": 20.8, "magnetic_order": "none", "formation_energy_with_spin_orbit_eV_per_atom": -0.617, "band_gap_with_spin_orbit_eV": 0.0, "states_at_fermi_level_with_spin_orbit_per_eV_per_atom": 0.62, "dimensions_of_bonding": 3, "is_polar": false, "nearest_neighbours_Å": {"Ir–Ga": 2.51, "Ca–Ir": 2.97}, "neighbours": {"Ca": "6 Ir at 2.97 to 3.10 Å, 4 Ga at 3.13 to 3.61 Å and 5 Ca (1 at 3.51, 2 at 3.60 and 2 at 3.68 Å)", "Ir": "2 Ga at 2.51 and 2.54 Å, 1 Ir at 2.53 Å and 6 Ca at 2.97 to 3.10 Å", "Ga": "4 Ir (2 at 2.51 and 2 at 2.54 Å) and 8 Ca at 3.13 to 3.61 Å"}, "shortest_distances_of_other_pairs_Å": {"Ga–Ga": 3.92}, "lowest_mixture_of_other_formulas": [{"formula": "Ca3Ir2Ga2", "space_group": "Pbcm", "share_of_atoms": 0.7, "formation_energy_eV_per_atom": -0.649, "structure_is_from": "Alexandria"}, {"formula": "CaIr2", "space_group": "P6_3/mmc", "share_of_atoms": 0.3, "formation_energy_eV_per_atom": -0.545, "structure_is_by_analogy": true}], "energy_above_that_mixture_meV_per_atom": -18}, "structure": {"cell": {"a": 9.893, "b": 5.685, "c": 7.564, "beta": 102.05}, "sites": [["Ca", "8f", 0.1463, 0.1398, 0.143], ["Ir", "8f", 0.1383, 0.3521, 0.51], ["Ga", "4e", 0, 0.5894, 0.25]], "relaxed_in": "r²SCAN", "before_relaxation": {"source": "a calculated one from the Alexandria database", "space_group": "C2/c", "cell": {"a": 9.974, "b": 5.723, "c": 7.634, "beta": 102.05}, "sites": [["Ca", "8f", 0.1466, 0.1392, 0.1437], ["Ir", "8f", 0.1384, 0.3528, 0.5097], ["Ga", "4e", 0, 0.5915, 0.25]]}}, "notes_on_the_results": {"notes": ["Another structure of this formula, one from OQMD in space group Immm, lies 4 meV per atom below the crystal, which counts as a tie, and its volume is about 2% smaller.", "No lower state came from starting with parallel or opposed spins."]}, "run_times": {"relaxation_and_ground_state": ["The learned potential PET-MAD, first guess at the structure, which DFT may not use (10 atoms): 10 s on 4 vCPUs (AMD EPYC).", "Our DFT code, r²SCAN single point, 2 runs (10 atoms): 21 s (144 k-points, light settings) and 23 s (48 k-points, spin-polarised) on 4 vCPUs (AMD EPYC).", "Our DFT code, r²SCAN single point, 9 runs: from 8 s (10 atoms, 144 k-points, spin-polarised, light settings) to 16 s (20 atoms, 72 k-points, spin-polarised, light settings) on 16 vCPUs (AMD EPYC), summing to 1.7 min.", "Our DFT code, r²SCAN relaxation (10 atoms, 192 k-points, 5 steps): 14 s on 16 vCPUs (AMD EPYC).", "Our DFT code, r²SCAN single point with band energies (10 atoms, 240 k-points, bands at 297 k-points): 22 s on 16 vCPUs (AMD EPYC).", "Our DFT code, r²SCAN single point with density of states (10 atoms, 90 k-points, 720-point k-mesh for the density of states): 15 s on 16 vCPUs (AMD EPYC).", "Our DFT code, r²SCAN+SOC single point with density of states (10 atoms, 90 k-points, 720-point k-mesh for the density of states): 49 s on 16 vCPUs (AMD EPYC).", "Together these used 57 vCPU-minutes."]}}